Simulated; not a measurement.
{"formula": "BaPaUO6", "space_group": "P-31c", "property": "magnetic ground state among collinear orders", "method": {"name": "r²SCAN", "program": "dft", "known_error": "On compounds of Ce, Yb and the actinides in our tests, it told rightly whether a magnet has a net moment or is an antiferromagnet in 29 of 41, and gave moments to 30 of 43 that have no magnetic order. Its competing phases and elements may have used any of our builds. Put on one zero, their energies agreed within 0.13 meV per atom in nine of ten, but about one magnetic run in fifty ended in another state."}, "notes": ["The moments are spins alone, and a site's is that within a sphere whose radius is about 0.4 of its atom's shortest bond.", "The values with spin–orbit coupling rest on a further run, with no atom moved and the spins started along c. All the others leave it out. A small change in an actinide's spin doesn't show that the coupling matters little.", "Few compounds of Pa have been made, so a missing competing phase is likelier than usual.", "A partly filled 5f shell has several states in r²SCAN, and a calculation can end in one that is up to 0.1 eV per atom above the lowest, with another gap and another ranking of the magnetic orders.", "The moments on uranium are the spins alone, without the orbital moment, which opposes the spin and is usually as large or larger. The real moments on uranium, and their order, may be quite different, or they may vanish.", "This is the lowest state found from seven collinear starts.", "r²SCAN puts the filled 5f levels of uranium too high and the empty ones too low, so the real gap may be much wider than r²SCAN's, as it was by 1.5 to 2 eV in our tests of three dioxides.", "With spin–orbit coupling a gap in r²SCAN is usually too narrow, so it needn't be nearer the real one than the gap without."], "caution": "Some of these results are doubtful; see the notes after them.", "structure": {"cell": {"a": 5.999, "c": 10.642}, "sites": [["Ba", "2b", 0, 0, 0], ["Pa", "2c", "1/3", "2/3", 0.25], ["U", "2d", "2/3", "1/3", 0.25], ["O", "12i", 0.0033, 0.3778, 0.6484]], "relaxed_in": "r²SCAN", "starting_structure": "a calculated one from the Alexandria database"}, "values": {"magnetic_order": "ferromagnetic", "kind_of_order_is_decided_in_this_method": false, "net_moment_μB_per_formula_unit": 1.0, "magnetisation_T": 0.07, "site_moments_μB": {"U": 0.89}, "with_spin_orbit": {"sizes_of_spin_moments_μB": {"U": 0.82}, "net_spin_moment_μB_per_formula_unit": 0.93}, "without_it_on_the_same_k_points": {"sizes_of_spin_moments_μB": {"U": 0.89}, "net_spin_moment_μB_per_formula_unit": 1.0}}, "ground_state": {"method": "r²SCAN", "program": "dft", "energy_above_hull_meV_per_atom": 69}, "notes_on_the_results": {"notes": ["The lowest orders that were compared lie within 1 meV per magnetic atom of each other, so in this method the crystal would order only below about 10 K, if at all, unless other pairs of spins couple more strongly.", "The magnetic order is undecided, since the lowest states are too close to rank with confidence. One of them has opposed spins and no net moment, and the values are for another."]}}